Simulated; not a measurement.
{"formula": "C5H6N2O4", "space_group": "C2/c", "property": "spin–orbit splittings at the band edges", "method": {"name": "r²SCAN with spin–orbit coupling", "program": "dft", "known_error": "In our tests on 11 semiconductors with no atom heavier than tellurium, r²SCAN's split-off energies were typically 5% under the measured ones (in Carrier and Wei, arXiv:cond-mat/0403409), while its gaps are usually too narrow, and its spin splittings have had only one test against measurement (Sakano et al., arXiv:1205.3005)."}, "notes": ["The bands, and so the gap, were made self-consistent with spin–orbit coupling, with no atom moved.", "The crystal has an inversion, which with time reversal keeps every level twofold, so no band's spins are split.", "Coordinates of k are in the reciprocal axes of the conventional cell.", "The remaining notes are on the crystal's structure and ground state.", "In a crystal of molecules, the gap in r²SCAN+rVV10 was typically 35 to 45% narrower than by G₀W₀ in our tests."], "values": {"r²SCAN_gap_without_the_coupling_eV": 3.63, "r²SCAN_gap_with_the_coupling_eV": 3.63, "valence_top_at": "near k = (0.04, 0, 0.23)", "conduction_bottom_at": "near k = (0.96, 0.02, 0.03)", "valence_spin_splitting_meV": 0, "valence_spin_splitting_coefficient_α_eV_Å": 0, "conduction_spin_splitting_meV": 0, "conduction_spin_splitting_coefficient_α_eV_Å": 0}, "structure": {"cell": {"a": 11.194, "b": 5.846, "c": 9.789, "beta": 105.45}, "sites": [["C", "4e", 0, 0.1409, 0.25], ["C", "8f", 0.0252, 0.0754, 0.8302], ["C", "8f", 0.0653, 0.3551, 0.2398], ["H", "8f", 0.0371, 0.1221, 0.6067], ["H", "8f", 0.1224, 0.115, 0.8744], ["H", "8f", 0.0806, 0.4119, 0.1408], ["O", "8f", 0.1485, 0.4056, 0.4811], ["O", "8f", 0.2523, 0.4722, 0.8378], ["N", "8f", 0.1626, 0.4348, 0.3624]], "relaxed_in": "r²SCAN+rVV10", "starting_structure": "a measured one from the Crystallography Open Database"}, "ground_state": {"method": "r²SCAN+rVV10", "program": "dft", "energy_above_hull_meV_per_atom": 679, "magnetic_order": "none"}, "notes_on_the_results": {"notes": ["Without the coupling, neither edge is a threefold level that lies clear of the other bands, so no split-off energy is given.", "The remaining notes are on the crystal's structure and ground state.", "Its volume ends 9% smaller than in the measured structure from which it began. The calculation leaves out thermal and zero-point expansion.", "Another structure of this formula, a measured one (COD 2014996) in space group Pnma, made of separate C₅H₆O₄N₂ molecules whose atoms are bonded differently, lies 516 meV per atom below the crystal."]}, "run_times": {"this_property": ["r²SCAN single point (34 atoms, 30 k-points): 12 s on 4 vCPUs (Intel Xeon).", "r²SCAN single point (34 atoms, 144 k-points): 22 s on 16 vCPUs (Intel Xeon).", "r²SCAN single point with band energies, 3 runs (34 atoms, 30 k-points): from 6 s (bands at 11 k-points) to 13 s (bands at 21 k-points) on 16 vCPUs, summing to 32 s.", "r²SCAN+SOC single point with band energies (34 atoms, 30 k-points, with a search for the band edges over many further k-points): 26 s on 16 vCPUs (Intel Xeon).", "Together these used 22 vCPU-minutes."]}}